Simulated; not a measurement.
{"formula": "Ca2Zr3O8", "space_group": "C2/m", "property": "point defect", "of": {"defect": "O vacancy", "site": ["O", "4i", 0.3968, 0, 0.5687]}, "method": {"name": "r²SCAN supercell at one k-point, searched from several starting structures in PBEsol, corrected for its size, and set against HSE06's band edges", "program": "VASP 6.6.1, with our DFT code for the band edges and the permittivity, and pydefect 0.10.1 for the correction", "known_error": "Seven anion vacancies' levels were 0.6 eV from measured ones on average; formation energies were 0.5 eV off for Schottky and Frenkel pairs, nearly all in halides, and a like calculation of neutral oxygen vacancies was 0.8 eV off."}, "notes": ["The remaining notes are on the crystal's structure and ground state.", "The gap in r²SCAN is typically 20 to 30% too narrow, by our tests."], "caution": "Some of these results are doubtful; see the notes after them.", "structure": {"cell": {"a": 11.301, "b": 6.514, "c": 5.422, "beta": 111.2}, "sites": [["Ca", "4i", 0.2799, 0, 0.849], ["Zr", "2a", 0, 0, 0], ["Zr", "4h", 0, 0.2639, 0.5], ["O", "4i", 0.1017, 0, 0.4138], ["O", "4i", 0.3968, 0, 0.5687], ["O", "8j", 0.1109, 0.2185, 0.8974]], "relaxed_in": "r²SCAN", "starting_structure": "a calculated one from the Open Quantum Materials Database"}, "values": {"host_band_gap_eV": 5.39, "stable_charges": [2, 1, 0], "further_charges_may_be_stable": true, "transition_levels": [{"charges": "+2/+1", "above_valence_band_eV": 3.48, "below_conduction_band_eV": 1.91}, {"charges": "+1/0", "above_valence_band_eV": 4.45, "below_conduction_band_eV": 0.95}], "formation_energy_with_fermi_level_at_valence_band_top_eV": {"+2": -6.29, "+1": -2.81, "0": 1.64}, "formation_energy_with_fermi_level_in_mid_gap_eV": -0.9, "growth_for_these_energies": {"favours_the_defect": "most", "chemical_potentials_from_elements_at_0_K_eV": {"O": -5.43}, "in_equilibrium_with": ["the phases into which the crystal would decompose, in its place", "solid Ca₂Zr₇O₁₆ (structure by analogy)", "solid CaZrO₃ from the Materials Project", "solid ZrO (structure by analogy)"]}, "opposite_growth": {"chemical_potentials_from_elements_at_0_K_eV": {"O": -1.1}, "in_equilibrium_with": ["the phases into which the crystal would decompose, in its place", "O₂ gas at 1000 K and 1 bar"], "adds_to_formation_energy_eV": 4.33}, "unpaired_electrons": {"+2": 0, "+1": 1, "0": 0}, "capture_of_a_carrier": {"charge_before": 1, "captures": "hole", "zero_phonon_line_eV": 3.48, "relaxation_energy_eV": 1.19, "mean_phonon_energy_meV": 51, "huang_rhys_factor": 23.4, "classical_barrier_to_nonradiative_capture_eV": 1.12, "emission_peak_if_radiative_eV": 2.3, "emission_width_at_300_K_eV": 0.66}}, "ground_state": {"method": "r²SCAN", "program": "our DFT code", "energy_above_hull_meV_per_atom": 59, "magnetic_order": "none"}, "notes_on_the_results": {"notes": ["Charges from +2 to 0 were calculated, in a supercell of 65 atoms whose images lie 9.7 Å apart. There, at one mean-value k-point, away from Γ, VASP relaxed eight defect structures with PBEsol, and then, with r²SCAN, the best at each charge that the defect held. A relaxation stops, often at its first step in the second functional, once it is predicted to gain under 4 meV more in the first or 8 meV in the second, and that gain is counted. One that runs out of steps may have up to 50 meV left. The size correction (after Kumagai and Oba) uses a static permittivity of 10.7 to 19.2 by axis. Of three sites it is on the one that is lowest at a charge of +2, by 0.03 and 0.23 eV in PBEsol. Its other charges were started only there, and on another site its levels may differ.", "Aligned by the mean electrostatic potential, HSE06's valence-band top lies 0.72 eV below r²SCAN's, and its conduction-band bottom 0.36 eV above r²SCAN's, whose gap is 4.32 eV with the supercell's settings. Unless it is said below, a deep level stays put while those edges move, so its depth changes by that edge's shift.", "At a charge of +2, its 2 nearest Zr (at first 2.04 Å away) move about 0.3 Å outwards, and its nearest Ca (at first 2.35 Å away) moves about 0.4 Å outwards. At a charge of +1, with one unpaired electron and 60% of the atoms' spin on two Zr, its 2 nearest Zr (at first 2.04 Å away) move about 0.15 Å outwards, and its nearest Ca (at first 2.35 Å away) moves about 0.15 Å outwards. At a charge of 0, its 2 nearest Zr (at first 2.04 Å away) move about 0.05 Å outwards, and its nearest Ca (at first 2.35 Å away) moves by under 0.05 Å on average.", "These energies put the crystal 59 meV per atom above its competing phases of other formulas, so it is taken as level with them, which narrows the chemical potentials' range or fixes them.", "At a charge of +1 the defect can capture a hole from the valence-band top, which frees 3.48 eV. The atoms then move, by 3.2 amu^½ Å in mass-weighted distance, and give 1.19 eV to phonons, so the emission peaks at 2.30 eV. Of that relaxation, 0.41 eV is the correction for the cell's size, mostly for the ions' polarisation beyond it. The motion and its forces are only those within the cell. By the forces that set off that motion, the phonons' mean energy is 51 meV, and so the Huang–Rhys factor is 23. That makes the band 0.58 eV wide at half its height in the cold, and 0.66 eV at 300 K. The two states' parabolas cross 1.1 eV up, which is the classical barrier to capture without light. Any error in HSE06's gap passes into these energies. Stiff modes rule the phonons' mean energy, so the Huang–Rhys factor is a lower bound. The hole is taken from its band's edge, though by this method it first traps itself in this crystal, by 0.78 eV, which would lower the zero-phonon line by as much. In our tests in GaN, this method's emission peaks were 0.15 to 0.9 eV too low.", "No run was made at a negative charge, since the search stops where PBEsol shows no level of the defect's own for more electrons, so such a state isn't ruled out.", "O₂ is taken as no richer than at 1000 K and 1 bar, and all else is at 0 K. With the Fermi level less than 3.15 eV above the valence-band top its energy is below zero, so it would form until it had pushed the Fermi level back. No growth is in equilibrium with so unstable a crystal. Its own atoms' chemical potentials are on average 0.06 eV higher than those that are used, and one element's may be many times that, which would shift the formation energies, but not the levels.", "HSE06 often makes so wide a gap too narrow, by a few tenths of an eV or, in the widest, by over 2 eV, so levels may lie further from one edge or both than is given, and one just inside the true gap may be missed. The edges' error also passes into the formation energies of charged states, and of those with a shallow or localised carrier.", "The remaining notes are on the crystal's structure and ground state.", "Learned potentials relaxed some other structures of this formula and put them higher, and DFT didn't calculate them, so one may still be lower."]}, "run_times": {"this_property": ["Our DFT code, r²SCAN single point (13 atoms, 60 k-points): 6 s on 4 vCPUs (Intel Xeon Platinum 8488C).", "Our DFT code, HSE06 single point with band energies (13 atoms, 30 k-points, bands at 6 k-points): 40 s on 16 vCPUs (AMD EPYC).", "Our DFT code, r²SCAN single point with band energies (13 atoms, 135 k-points, bands at 4 k-points): 13 s on 4 vCPUs (Intel Xeon 6975P-C).", "Our DFT code, r²SCAN DFPT Γ-point phonons, permittivity and Born charges with their ground state (13 atoms, 60 k-points, further k-points of its own for the field's response): 16 s on 16 vCPUs (AMD EPYC).", "pydefect, finite-size charge corrections, 10 runs: 2 to 3 s each on 4 vCPUs, summing to 23 s.", "Its runs, timed or not, include those on the perfect crystal, and any on an element, but not those behind its hull of competing phases."]}}